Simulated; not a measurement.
{"material": "Hf0.5Zr0.5O2 with Al on 12.5% of the cation sites and compensating vacancies on 3.12% of the O sites, as a (001) film at 0% biaxial strain", "wanted": "its permittivity, stiffness and piezoelectric constants", "series": ["Hf0.5Zr0.5O2 with 2n Al on cation sites and n anion vacancies, in a cell of 32 formula units, as a (001) film at 0% strain: the number n changes", "Fluorite oxides with 4 Al on cation sites and 2 anion vacancies, in a cell of 32 formula units, as a (001) film at 0% strain: the host changes", "Hf0.5Zr0.5O2 with 4 X on cation sites and 2 anion vacancies, in a cell of 32 formula units, as a (001) film at 0% strain: the element X changes", "Hf0.5Zr0.5O2 with 4 Al on cation sites and 2 anion vacancies, in a cell of 32 formula units, as a (001) film: the strain changes"], "method": "Plane-wave PAW DFT in our DFT code, at 0 K, in a neutral periodic cell of 32 formula units, Hf14Zr14Al4O62, with a smooth cutoff centred at 570 eV (510 in HSE06). Structures were searched with the learned potential PET-MAD, and relaxed on the forces of r²SCAN+rVV10. The cations are in one fixed quasi-random arrangement. Vacancies and guest anions are on the lowest sites that a search of each stress-free phase found. The search for the tetragonal phase leans against forms in which Hf and Zr lose their eighth bond, so such a form can lie lower. The film is a bulk cell with no surfaces, whose plane is held at this strain from the same composition's stress-free polar phase (positive is tensile). It can stretch and shear out of that plane. The other phases are clamped to that plane, each in the lowest of the orientations that fit it best. One that wasn't found may last in an orientation that fits less well. Values in r²SCAN, PBEsol and LDA are each relaxed again in that functional, on its own lattice. Gaps are between the last filled and the first empty level on four k-points that include Γ, after a search for lower electronic states, and HSE06's are on the r²SCAN+rVV10 structures. Optical permittivities and Born charges are by perturbation theory, on k-points that our DFT code refines. The ions' harmonic response, the stiffness and the Berry phases are by finite differences on the k-point (¼, ¼, ¼).", "definitions": "Permittivities are relative and at fixed strain, stiffnesses are at fixed field, and piezoelectric constants are the proper ones. All are those of one domain, with no part from moving walls, hopping defects or a change of phase. Axes 1, 2 and 3 are x, y and z, which lie along or near each cell's a, b and c. In the polar phase a is the long axis, and c points along the polarisation as counted from the fluorite structure. The tetragonal phase has a cell like the fluorite's, and its fourfold axis is that of its largest shift, which is usually a. d33f is along the normal of the film, with the plane across it clamped. A mean is a third of the trace. Stiffnesses are the slopes of the stress in the strained state, and C13 is that of σ3. The effective polar frequency is that at which one vibration with all the Born charges' strength would give the ions' part of the permittivity. The shifts are means along axis 3, for a field or a strain along it, and linearity is tested only there. Coordinations are Hoppe's effective ones.", "known_errors": ["Mean errors of r²SCAN+rVV10 against measurements at room temperature, with marks that were set beforehand: monoclinic and polar fluorites' static permittivity, 17% on 4 values (mark 25%); bulk yttria-stabilised zirconia's static permittivity, 21% on 4 values (mark 20%) and 44% on 1 change with doping, which misses; doped tetragonal and cubic films' static permittivity, 41% on 6 values (mark 25%), which misses; yttria-stabilised zirconia's optical permittivity, 9% on 1 value (mark 10%).", "For HfO2 and its alloys alone, the sizes were off by these amounts: static permittivity −31 to +145% (8 values).", "For ZrO2 and its alloys alone, the sizes were off by these amounts: static permittivity −11 to +27% (6 values); optical permittivity +9% (1 value).", "Laboratories differ by up to about half on these permittivities. Stiffnesses, piezoelectric constants, strained films and uncompensated vacancies weren't checked against measurements.", "Against denser k-meshes, in one or two doped cells, the semilocal permittivities, stiffnesses and e33 moved by 0.2% at most, and the shears' e by under 2%, but the one k-point splits tetragonal HfO2's two equal principal values by up to 6%.", "In 16 polar cells VASP, along our DFT code's patterns of shifts, differed on average by 2.9% in the ions' part of ε33, 3.7% in e33 and 0.6% in C33.", "In 3 doped hafnias, the standard deviation between two or three quasi-random arrangements was 0 to 2% in the monoclinic phase's mean static permittivity, 1 to 5% in the polar one's, 18 to 39% in the tetragonal one's and 7 to 43% in e33.", "In 5 doped zirconias, the standard deviation between two or three quasi-random arrangements was 0 to 1% in the monoclinic phase's mean static permittivity, 1 to 10% in the polar one's, 2 to 7% in the tetragonal one's and 3 to 32% in e33."], "doubts": ["Some of these results are doubtful; see the notes after them."], "phases": {"polar orthorhombic (Pca2₁)": {"mean_static_permittivity": {"r²SCAN+rVV10": 37.1, "PBEsol": 51.1}, "static_permittivity_normal_to_the_film": {"r²SCAN+rVV10": 63.1, "PBEsol": 99.3}, "static_permittivity_11_22_33": {"r²SCAN+rVV10": [20.4, 27.9, 63.1], "PBEsol": [21.6, 32.4, 99.3]}, "mean_optical_permittivity": {"r²SCAN+rVV10": 4.68, "PBEsol": 5.1}, "e33_C_per_m2": {"r²SCAN+rVV10": -4.89, "PBEsol": -7.35}, "e31_C_per_m2": {"r²SCAN+rVV10": -1.63, "PBEsol": -0.67}, "e32_C_per_m2": {"r²SCAN+rVV10": -3.51, "PBEsol": -5.28}, "e15_C_per_m2": {"r²SCAN+rVV10": 0.06, "PBEsol": 0.23}, "e24_C_per_m2": {"r²SCAN+rVV10": 0.6, "PBEsol": 0.77}, "d33f_pm_per_V": {"r²SCAN+rVV10": -15.16, "PBEsol": -34.49}, "C11_C22_C33_GPa": {"r²SCAN+rVV10": [311, 362, 342], "PBEsol": [302, 338, 308]}, "C23_C13_C12_GPa": {"r²SCAN+rVV10": [106, 95, 125], "PBEsol": [89, 104, 128]}, "C44_C55_C66_GPa": {"r²SCAN+rVV10": [77, 40, 70], "PBEsol": [71, 29, 59]}, "gap_eV": {"r²SCAN+rVV10": 3.81, "PBEsol": 3.35, "HSE06": 4.92}, "lattice_constants_A": {"r²SCAN+rVV10": [5.228, 4.997, 5.031], "PBEsol": [5.218, 4.995, 5.026]}, "no_value": {"r²SCAN": "Its stress-free polar phase wasn't found, so the film has no plane.", "LDA": "Its stress-free polar phase wasn't found, so the film has no plane."}, "what_explains_them_in_r²SCAN+rVV10": {"angles_deg": [90.2, 89.3, 90.0], "volume_per_cation_site_A3": 32.86, "density_g_per_cm3": 7.701, "by_element": {"Al": {"coordination": 5.1, "bond_A": 1.903, "bader_charge_e": 2.59, "mean_born_charge_e": 3.33, "shift_against_O_pm_per_MV_per_cm": 11.21, "shift_against_O_pm_per_percent_of_strain": -22.63}, "Hf": {"coordination": 6.3, "bond_A": 2.112, "bader_charge_e": 2.72, "mean_born_charge_e": 5.15, "shift_against_O_pm_per_MV_per_cm": 10.54, "shift_against_O_pm_per_percent_of_strain": -19.45}, "Zr": {"coordination": 6.4, "bond_A": 2.132, "bader_charge_e": 2.68, "mean_born_charge_e": 5.24, "shift_against_O_pm_per_MV_per_cm": 9.67, "shift_against_O_pm_per_percent_of_strain": -18.07}, "O": {"coordination": 3.1, "bond_A": 2.088, "bader_charge_e": -1.39, "mean_born_charge_e": -2.56}}, "mean_stress_in_the_plane_GPa": 0.2, "anions'_mean_polar_shift_A": 0.193, "vacancies'_and_guest_anions'_sites": [{"what": "anion vacancy", "bonded_sites": ["Al", "Hf", "Zr", "Zr"], "nearest_dopant_A": 2.1, "nearest_vacancy_A": 7.6}, {"what": "anion vacancy", "bonded_sites": ["Al", "Al", "Zr", "Zr"], "nearest_dopant_A": 2.2, "nearest_vacancy_A": 7.6}], "effective_polar_frequency_per_cm": 226, "ions'_part_of_the_permittivity_33": {"linear": 58.4, "between fields of ±1 MV/cm": 208.8}, "with_the_ions_clamped": {"e33_C_per_m2": 0.48, "C33_GPa": 446}, "ions'_part_of_e33_C_per_m2": {"linear": -5.37, "between strains of ±0.5%": -34.32}}}, "tetragonal (P4₂/nmc)": {"orientation": "It has its fourfold axis in the film's plane.", "mean_static_permittivity": {"r²SCAN+rVV10": 25.3, "PBEsol": 27.1}, "static_permittivity_normal_to_the_film": {"r²SCAN+rVV10": 28.6, "PBEsol": 31.0}, "static_permittivity's_principal_values": {"r²SCAN+rVV10": [20.9, 25.8, 29.3], "PBEsol": [22.1, 27.5, 31.7]}, "mean_optical_permittivity": {"r²SCAN+rVV10": 4.68, "PBEsol": 5.08}, "gap_eV": {"r²SCAN+rVV10": 4.32, "PBEsol": 3.83, "HSE06": 5.46}, "lattice_constants_A": {"r²SCAN+rVV10": [5.228, 4.997, 5.045], "PBEsol": [5.218, 4.995, 5.04]}, "share_of_Hf_and_Zr_with_eight_bonds_of_those_that_vacancies_allow": {"r²SCAN+rVV10": 0.38, "PBEsol": 0.38}, "no_value": {"r²SCAN": "Its stress-free polar phase wasn't found, so the film has no plane.", "LDA": "Its stress-free polar phase wasn't found, so the film has no plane."}, "what_explains_them_in_r²SCAN+rVV10": {"angles_deg": [89.6, 89.5, 90.0], "volume_per_cation_site_A3": 32.95, "density_g_per_cm3": 7.68, "by_element": {"Al": {"coordination": 4.3, "bond_A": 1.824, "bader_charge_e": 2.58, "mean_born_charge_e": 3.17, "shift_against_O_pm_per_MV_per_cm": 0.54}, "Hf": {"coordination": 6.4, "bond_A": 2.123, "bader_charge_e": 2.73, "mean_born_charge_e": 5.15, "shift_against_O_pm_per_MV_per_cm": 1.0}, "Zr": {"coordination": 6.7, "bond_A": 2.15, "bader_charge_e": 2.69, "mean_born_charge_e": 5.23, "shift_against_O_pm_per_MV_per_cm": 1.03}, "O": {"coordination": 3.1, "bond_A": 2.083, "bader_charge_e": -1.39, "mean_born_charge_e": -2.55}}, "mean_stress_in_the_plane_GPa": 1.8, "anions'_mean_tetragonal_shift_along_a_b_c_A": [0.3, 0.05, 0.04], "vacancies'_and_guest_anions'_sites": [{"what": "anion vacancy", "bonded_sites": ["Al", "Al", "Hf", "Zr"], "nearest_dopant_A": 2.1, "nearest_vacancy_A": 3.2}, {"what": "anion vacancy", "bonded_sites": ["Al", "Hf", "Hf", "Zr"], "nearest_dopant_A": 2.1, "nearest_vacancy_A": 3.2}], "effective_polar_frequency_per_cm": 281, "ions'_part_of_the_permittivity_33": {"linear": 23.9, "between fields of ±1 MV/cm": 23.9}}}, "monoclinic (P2₁/c)": {"orientation": "It has its long axis (when stress-free) along the film's normal and its twofold axis in the film's plane.", "mean_static_permittivity": {"r²SCAN+rVV10": 17.9, "PBEsol": 18.6}, "static_permittivity_normal_to_the_film": {"r²SCAN+rVV10": 15.5, "PBEsol": 16.2}, "static_permittivity's_principal_values": {"r²SCAN+rVV10": [15.5, 18.9, 19.5], "PBEsol": [16.1, 19.7, 20.2]}, "mean_optical_permittivity": {"r²SCAN+rVV10": 4.55, "PBEsol": 4.92}, "gap_eV": {"r²SCAN+rVV10": 4.29, "PBEsol": 3.8, "HSE06": 5.39}, "lattice_constants_A": {"r²SCAN+rVV10": [5.228, 4.997, 5.223], "PBEsol": [5.218, 4.995, 5.232]}, "no_value": {"r²SCAN": "Its stress-free polar phase wasn't found, so the film has no plane.", "LDA": "Its stress-free polar phase wasn't found, so the film has no plane."}, "what_explains_them_in_r²SCAN+rVV10": {"angles_deg": [98.7, 88.3, 90.0], "volume_per_cation_site_A3": 33.7, "density_g_per_cm3": 7.508, "by_element": {"Al": {"coordination": 5.4, "bond_A": 1.918, "bader_charge_e": 2.6, "mean_born_charge_e": 3.4, "shift_against_O_pm_per_MV_per_cm": 0.5}, "Hf": {"coordination": 6.4, "bond_A": 2.111, "bader_charge_e": 2.71, "mean_born_charge_e": 5.07, "shift_against_O_pm_per_MV_per_cm": 0.42}, "Zr": {"coordination": 6.5, "bond_A": 2.129, "bader_charge_e": 2.67, "mean_born_charge_e": 5.12, "shift_against_O_pm_per_MV_per_cm": 0.45}, "O": {"coordination": 3.2, "bond_A": 2.089, "bader_charge_e": -1.38, "mean_born_charge_e": -2.52}}, "mean_stress_in_the_plane_GPa": 0.5, "vacancies'_and_guest_anions'_sites": [{"what": "anion vacancy", "bonded_sites": ["Al", "Hf", "Hf", "Zr"], "nearest_dopant_A": 2.2, "nearest_vacancy_A": 5.3}, {"what": "anion vacancy", "bonded_sites": ["Al", "Hf", "Zr"], "nearest_dopant_A": 2.1, "nearest_vacancy_A": 5.3}], "effective_polar_frequency_per_cm": 347, "ions'_part_of_the_permittivity_33": {"linear": 11.1, "between fields of ±1 MV/cm": 11.1}}}}, "r²SCAN+rVV10_structure_of_the_polar_phase": {"cell_A": [[10.456, 0.0, 0.0], [0.0, 9.993, 0.0], [0.121, -0.038, 10.062]], "fractional_positions": {"Al": "0.9754 0.0209 0.9685; 0.7851 0.4951 0.7357; 0.4830 0.5067 0.4931; 0.5365 0.2493 0.2583", "Hf": "0.9783 0.9955 0.5015; 0.0277 0.7568 0.2657; 0.9944 0.4953 0.5020; 0.0133 0.2640 0.7486; 0.7379 0.7490 0.4950; 0.7312 0.2693 0.5167; 0.5080 0.7311 0.7333; 0.5191 0.7495 0.2481; 0.4767 0.4741 0.0167; 0.5083 0.2697 0.7487; 0.2768 0.9963 0.2497; 0.2321 0.7688 0.0080; 0.2388 0.7686 0.5134; 0.2270 0.2467 0.0002", "Zr": "0.0126 0.7668 0.7647; 0.9770 0.4920 0.0023; 0.0135 0.2510 0.2492; 0.7565 0.9872 0.7499; 0.7484 0.0063 0.2451; 0.7292 0.7246 0.9713; 0.7616 0.4833 0.2614; 0.7349 0.2515 0.0047; 0.5012 0.9926 0.9906; 0.4913 0.9999 0.5015; 0.2664 0.9925 0.7631; 0.2611 0.5011 0.7518; 0.2572 0.4995 0.2430; 0.2395 0.2455 0.4982", "O": "0.8635 0.8668 0.8949; 0.8861 0.8536 0.6236; 0.8636 0.8525 0.3533; 0.9136 0.6041 0.8346; 0.8236 0.5902 0.5758; 0.9362 0.5884 0.3296; 0.8163 0.5920 0.0896; 0.8483 0.3659 0.8728; 0.8954 0.3676 0.6279; 0.8671 0.3527 0.3816; 0.8832 0.3501 0.1260; 0.9248 0.0991 0.8183; 0.8188 0.0976 0.5809; 0.9251 0.0904 0.3266; 0.8347 0.0709 0.0725; 0.6058 0.8642 0.8622; 0.6387 0.8833 0.6155; 0.6092 0.8946 0.3654; 0.6593 0.8648 0.1175; 0.6750 0.6252 0.8064; 0.5724 0.6442 0.5596; 0.6795 0.6529 0.3239; 0.5655 0.6378 0.0773; 0.5909 0.3571 0.9085; 0.6585 0.3841 0.6678; 0.5952 0.3910 0.4020; 0.6338 0.3728 0.1486; 0.6644 0.1249 0.8585; 0.5782 0.1512 0.5981; 0.6743 0.1623 0.3448; 0.5852 0.1269 0.1195; 0.3598 0.8539 0.8784; 0.3895 0.8643 0.6271; 0.3671 0.8625 0.3756; 0.3993 0.8595 0.1257; 0.4290 0.5822 0.8375; 0.3352 0.6118 0.5938; 0.4223 0.5772 0.3362; 0.3112 0.5943 0.0768; 0.3503 0.3555 0.8760; 0.3995 0.3691 0.5936; 0.3888 0.3514 0.1651; 0.4283 0.0983 0.8317; 0.3226 0.0953 0.5882; 0.4220 0.1364 0.3497; 0.3253 0.0910 0.0733; 0.1044 0.9073 0.8984; 0.1350 0.8960 0.6405; 0.1169 0.8969 0.3923; 0.1443 0.8861 0.1490; 0.1744 0.6640 0.8371; 0.0781 0.6542 0.5900; 0.1805 0.6605 0.3418; 0.0610 0.6624 0.0848; 0.1035 0.3988 0.8714; 0.1460 0.3882 0.6225; 0.1292 0.3926 0.3735; 0.1323 0.3883 0.1200; 0.1763 0.1622 0.8221; 0.0715 0.1582 0.5696; 0.1782 0.1557 0.3196; 0.0647 0.1466 0.0637"}}, "notes_on_the_results": {"doubts": ["In PBEsol the polar cell lies 25% of the way from the pure phase to the tetragonal phase, so its piezoelectric constants can be far from an undistorted one's.", "Of two searches for the stress-free polar phase, before any neutral vacancy was added, the less distorted cell was kept, which lay 25% of the way to another phase or variant. The other, at 27%, was 28 meV per formula unit lower in r²SCAN+rVV10.", "The polar phase's ions don't respond linearly to fields of ±1 MV/cm in r²SCAN+rVV10, so its linear values may hold only for much smaller ones.", "The polar phase's ions don't respond linearly to strains of ±0.5% in r²SCAN+rVV10, so its linear values may hold only for much smaller ones.", "In every method the tetragonal cell has distorted with the cell's own period, and only 38% of the Hf and Zr that could have eight bonds keep them. That can halve its permittivity."]}, "run_times": ["one phase's search with PET-MAD, and its r²SCAN+rVV10 relaxations in our DFT code, 3 runs (94 atoms): 1,389 to 1,976 s each on 4 vCPUs (AMD EPYC).", "one phase's search with PET-MAD, and its r²SCAN+rVV10 relaxations in our DFT code, 3 runs (94 atoms): 2,307 to 4,820 s each on 8 vCPUs (AMD EPYC).", "one phase's r²SCAN+rVV10 relaxations in our DFT code as a clamped film, with starts and steps from PET-MAD, 3 runs (94 atoms): 250 to 876 s each on 8 vCPUs (Intel Xeon).", "r²SCAN+rVV10 relaxations and responses to fields and strains, for 3 phases, in our DFT code (94 atoms): 3,959 s on 16 vCPUs (AMD EPYC).", "the phases relaxed again in r²SCAN, in our DFT code, with steps from PET-MAD (94 atoms): 352 s on 8 vCPUs (Intel Xeon).", "the phases relaxed again in PBEsol, in our DFT code, with steps from PET-MAD (94 atoms): 363 s on 8 vCPUs (Intel Xeon).", "PBEsol relaxations and responses to fields and strains, for 3 phases, in our DFT code (94 atoms): 5,607 s on 16 vCPUs (Intel Xeon).", "the phases relaxed again in LDA, in our DFT code, with steps from PET-MAD (94 atoms): 538 s on 8 vCPUs (Intel Xeon).", "HSE06 single points in our DFT code, with a search for lower electronic states (94 atoms): 27 s on one H100."]}